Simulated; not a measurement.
{"formula": "Zr3Ni2IrZn3", "space_group": "P-62m", "property": "electric field gradients and quadrupole couplings", "method": {"name": "r²SCAN", "program": "our DFT code", "known_error": "These runs use's own PAW data, which differ from the ground state's."}, "notes": ["The gradients are for atoms at rest. Vzz is the tensor's principal value of largest size. A coupling is the size of eQVzz/h, for the isotope's tabulated quadrupole moment Q (Stone, IAEA, INDC(NDS)-0833, 2021).", "Spin–orbit coupling is left out, which can move the gradients at and beside Ir. In our tests it moved some heavy elements' by next to nothing, and Bi's in Bi₂Se₃ by over half."], "caution": "Some of these results are doubtful; see the notes after them.", "structure": {"cell": {"a": 7.073, "c": 3.299}, "sites": [["Zr", "3f", 0.3937, 0, 0], ["Ni", "2d", "1/3", "2/3", 0.5], ["Ir", "1a", 0, 0, 0], ["Zn", "3g", 0.7176, 0, 0.5]], "relaxed_in": "r²SCAN", "starting_structure": "a calculated one from the Open Quantum Materials Database"}, "values": {"sites": {"Zr": {"Vzz_1e21_V_per_m2": 2.22, "asymmetry": 0.46, "isotope": "91Zr", "quadrupole_coupling_size_MHz": 9.44, "highest_NQR_line_MHz": 2.73}, "Ni": {"Vzz_1e21_V_per_m2": 6.74, "asymmetry": 0.0, "isotope": "61Ni", "quadrupole_coupling_size_MHz": 26.4, "highest_NQR_line_MHz": 13.2}, "Ir": {"Vzz_1e21_V_per_m2": 23.8, "asymmetry": 0.0, "Vzz_axis": "along c", "isotope": "191Ir", "quadrupole_coupling_size_MHz": 469, "highest_NQR_line_MHz": 234}, "Zn": {"Vzz_1e21_V_per_m2": 2.77, "asymmetry": 0.36, "isotope": "67Zn", "quadrupole_coupling_size_MHz": 8.18, "highest_NQR_line_MHz": 2.4}}}, "ground_state": {"method": "r²SCAN", "program": "our DFT code", "energy_above_hull_meV_per_atom": 73, "magnetic_order": "none"}, "notes_on_the_results": {"notes": ["By Löwdin's projections in our DFT code, Ir's d orbitals hold 8.33 electrons, and dxy + dx²−y² − (dxz + dyz)/2 − dz² is +0.09, with z along the axis of Vzz. These counts move charge from anions to cations, so they compare only between sites with like neighbours, and to about 0.03 electron. A positive imbalance makes Vzz more positive, but uneven p orbitals, which aren't counted, often outweigh it.", "The gradient at Ir is less sure than the known error says.", "The gradient at Ni is less sure than the known error says. In our repeats of gradients over 0.3 × 10²¹ V/m² that passed our other checks, our DFT code's and VASP's sizes differed by over a quarter at 17 of 48 sites of Ni, against 4% of the sites of most other elements.", "At Zr, Ni and Zn, a coarser mesh of k-points may change the gradient by up to a quarter, or by 0.04 × 10²¹ V/m² where it is small."]}, "run_times": {"this_property": ["Our DFT code, r²SCAN single point with electric field gradients (9 atoms, 3,600 k-points): 2.5 min on 4 vCPUs (Intel Xeon).", "Our DFT code, r²SCAN single point with electric field gradients on a coarser k-mesh as a check (9 atoms, 1,539 k-points): 74 s on 4 vCPUs (Intel Xeon).", "Our DFT code, r²SCAN single point (9 atoms, 735 k-points): 50 s on 4 vCPUs (Intel Xeon).", "Together these used 18 vCPU-minutes."]}}